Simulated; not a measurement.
{"film": "amorphous In–Ga oxide (In:Ga = 1:5)", "defect": "none", "method": "Plane-wave PAW DFT in VASP 6.6.1, with the potentials In_d, Ga_d_GW, Zn, O and H, at 450 eV, in a periodic amorphous cell of about 72 metal atoms, made self-consistent at the one k-point (¼, ¼, ¼). Each run begins with a rough one in PBEsol, which in a charged cell gives a BRMIX warning, as it starts from neutral atoms. Every run is a single point at a structure that r²SCAN relaxed in our DFT code, in a cell that a learned potential had quenched. r²SCAN and LAK are meta-GGAs, and HSE06 is a screened hybrid. A shift is a core electron's binding energy, as XPS sees it, less its element's mean in the perfect cell. An initial-state shift has no hole, and is that of the depth of r²SCAN's 1s level, for the metals too. A shift with the hole comes from the cost in total energy of taking an electron from one atom's O 1s, In 3d, Ga 2p or Zn 2p shell and out of the cell, while the valence electrons relax, without spin, and the atoms and the other core electrons are held. That cost less the 1s level's depth is set against its mean over eight O, or two atoms of that metal, drawn at random from the perfect cell, and the difference is added to the initial-state shift. So a cell's drawn atoms of one element have the same mean shift in every method, and the methods' agreement on the metals is partly by construction. The crystals were relaxed in r²SCAN in VASP, and then run likewise. In, Ga and Zn count as bonded to O within 2.65, 2.35 and 2.5 Å, and to H within 2.45, 2.2 and 2.25, and H to O within 1.3.", "film's_making": "The film is modelled by 8 cubic, periodic and stoichiometric cells of 180 atoms, with no surface and no hydrogen of their own. A learned potential cooled each from a melt, at 10 K/ps from 1,900 to 700 K, at no pressure. r²SCAN relaxed the cells to zero pressure, though a cube keeps a shear stress of about 1 GPa, and aged them: it put a vacancy (neutral, and +2) or a proton at each O, or a hydride beside each metal atom, relaxed, undid that and relaxed again, and kept any form that was over 0.04 eV lower with no O–O or metal–metal bond. A wider search can still find lower ones. A sputtered or ALD film isn't made so, and its structure may differ.", "known_errors": "An initial-state shift can have the wrong sign beside a defect: in our first 450 or so defects, r²SCAN's hole added 0.4 to 1.0 eV at a hydroxyl, and took 0.3 to 1.0 eV from a metal with trapped electrons, 0.2 ± 0.1 from a hydride's metal and 0.1 ± 0.2 from an O beside a vacancy. Beside a charged defect that was alone, with no free carriers, the shifts would be roughly 0.2 eV higher for each positive charge and lower for each negative one, which can be 100% of them, and that isn't added. The few drawn atoms leave the zero of the shifts with a hole unsure by about 0.04 eV, or 8% of a shift of 0.5 eV. In five defects' cells, a cutoff of 600 eV or four k-points moved r²SCAN's shifts by at most 0.01 eV, or 2% of their mean size. Between gases, such shifts were within about 5% of those of PySCF with all electrons, though each metal had only two or three gases. No larger cell was tried, and no second code has repeated a film.", "lab_check": "Against hydroxyls' measured O 1s shifts in eight crystalline hydroxides and oxyhydroxides, r²SCAN's were 14% (0.16 eV) off on average, mostly too small, which passes our bar of 25%. LAK's and HSE06's were 12% off. In amorphous InGaZnO₄, ZnGa₂O₄ and ZnAl₂O₄, seven separations of O 1s from a metal's line, less the same in that metal's own oxide, were 92% (0.23 eV) off in r²SCAN, which misses that bar, though the sources themselves scatter by 0.1 to 0.3 eV. The shifts of metal–metal bonds in GaSe and InSe had the right sign and were 33% too small, but are too few for a test. No shift at a vacancy or a hydride was checked.", "series": "XPS shifts: perfect cells of amorphous In–Ga oxide (In:Ga = 1:5)", "cell": {"name": "cell 7", "atoms": "In12 Ga60 O108", "side_Å": 12.94, "film's_density_g/cm³": 5.5}, "atoms": [{"line": "In 3d of atom 0", "neighbours": "O at 2.11, 2.12, 2.16, 2.19 and 2.20 Å; nearest metal Ga at 3.18 Å", "initial-state_shift_in_r²SCAN_eV": -0.09, "shift_with_the_hole_eV": {"r²SCAN": -0.09, "LAK": -0.08, "HSE06": -0.1}}, {"line": "In 3d of atom 4", "neighbours": "O at 2.06, 2.10, 2.12, 2.15 and 2.33 Å; nearest metal Ga at 2.94 Å", "initial-state_shift_in_r²SCAN_eV": 0.12, "shift_with_the_hole_eV": {"r²SCAN": 0.12, "LAK": 0.11, "HSE06": 0.13}}, {"line": "Ga 2p of atom 37", "neighbours": "O at 1.82, 1.83, 1.90, 2.15 and 2.26 Å; nearest metal Ga at 2.90 Å", "initial-state_shift_in_r²SCAN_eV": 0.31, "shift_with_the_hole_eV": {"r²SCAN": 0.27, "LAK": 0.28, "HSE06": 0.27}}, {"line": "Ga 2p of atom 57", "neighbours": "O at 1.81, 1.83, 1.86 and 1.88 Å; nearest metal Ga at 2.82 Å", "initial-state_shift_in_r²SCAN_eV": 0.09, "shift_with_the_hole_eV": {"r²SCAN": 0.13, "LAK": 0.12, "HSE06": 0.12}}, {"line": "O 1s of atom 99", "neighbours_(and_how_many_O_each_metal_has)": "Ga at 1.84 Å (4 O), Ga at 1.96 Å (5 O), In at 2.12 Å (5 O)", "initial-state_shift_in_r²SCAN_eV": -0.16, "shift_with_the_hole_eV": {"r²SCAN": -0.24, "LAK": -0.25, "HSE06": -0.25}}, {"line": "O 1s of atom 104", "neighbours_(and_how_many_O_each_metal_has)": "Ga at 1.87 Å (4 O), Ga at 1.88 Å (5 O), Ga at 1.91 Å (5 O)", "initial-state_shift_in_r²SCAN_eV": 0.52, "shift_with_the_hole_eV": {"r²SCAN": 0.62, "LAK": 0.63, "HSE06": 0.65}}, {"line": "O 1s of atom 109", "neighbours_(and_how_many_O_each_metal_has)": "Ga at 1.88 Å (5 O), In at 2.01 Å (4 O), In at 2.09 Å (6 O)", "initial-state_shift_in_r²SCAN_eV": 0.14, "shift_with_the_hole_eV": {"r²SCAN": 0.01, "LAK": 0.0, "HSE06": 0.02}}, {"line": "O 1s of atom 134", "neighbours_(and_how_many_O_each_metal_has)": "Ga at 1.82 Å (5 O), Ga at 1.89 Å (5 O), Ga at 1.92 Å (5 O)", "initial-state_shift_in_r²SCAN_eV": -0.55, "shift_with_the_hole_eV": {"r²SCAN": -0.39, "LAK": -0.42, "HSE06": -0.41}}, {"line": "O 1s of atom 135", "neighbours_(and_how_many_O_each_metal_has)": "Ga at 1.85 Å (4 O), Ga at 1.97 Å (5 O), In at 2.07 Å (4 O)", "initial-state_shift_in_r²SCAN_eV": 0.29, "shift_with_the_hole_eV": {"r²SCAN": 0.22, "LAK": 0.24, "HSE06": 0.23}}, {"line": "O 1s of atom 136", "neighbours_(and_how_many_O_each_metal_has)": "Ga at 1.98 Å (5 O), Ga at 1.99 Å (5 O), In at 2.08 Å (4 O)", "initial-state_shift_in_r²SCAN_eV": -0.59, "shift_with_the_hole_eV": {"r²SCAN": -0.83, "LAK": -0.84, "HSE06": -0.86}}, {"line": "O 1s of atom 171", "neighbours_(and_how_many_O_each_metal_has)": "Ga at 1.83 Å (4 O), Ga at 1.84 Å (4 O), Ga at 1.95 Å (5 O)", "initial-state_shift_in_r²SCAN_eV": 0.32, "shift_with_the_hole_eV": {"r²SCAN": 0.46, "LAK": 0.49, "HSE06": 0.47}}, {"line": "O 1s of atom 177", "neighbours_(and_how_many_O_each_metal_has)": "Ga at 1.88 Å (5 O), Ga at 1.92 Å (5 O), Ga at 1.92 Å (5 O)", "initial-state_shift_in_r²SCAN_eV": -0.46, "shift_with_the_hole_eV": {"r²SCAN": -0.35, "LAK": -0.36, "HSE06": -0.37}}], "initial-state_shifts_of_all_its_atoms_in_r²SCAN_eV": {"In": {"atoms": 12, "standard_deviation": 0.32, "least": -0.73, "most": 0.31, "mean_by_neighbours,_where_three_or_more_have_them": {"the 4 with 5 O": -0.1, "the 6 with 6 O": -0.02}}, "Ga": {"atoms": 60, "standard_deviation": 0.32, "least": -0.68, "most": 0.85, "mean_by_neighbours,_where_three_or_more_have_them": {"the 26 with 4 O": 0.17, "the 29 with 5 O": -0.12, "the 5 with 6 O": -0.18}}, "O": {"atoms": 108, "standard_deviation": 0.39, "least": -0.91, "most": 1.1, "mean_by_neighbours,_where_three_or_more_have_them": {"the 55 with Ga3": -0.03, "the 4 with Ga4": 0.09, "the 6 with In2Ga": -0.27, "the 5 with In2Ga2": 0.1, "the 28 with InGa2": -0.03, "the 8 with InGa3": 0.27}}}, "mean_binding_energy_of_O_1s_less_a_metal_line's,_less_the_same_in_its_crystalline_oxide_eV": {"In 3d, against In₂O₃": {"r²SCAN": 0.11, "LAK": 0.1, "HSE06": 0.09}, "Ga 2p, against β-Ga₂O₃": {"r²SCAN": -0.18, "LAK": -0.18, "HSE06": -0.19}}, "mean_seconds_for_one_hole_on_16_vCPUs,_with_the_last_two_starting_from_r²SCAN's_orbitals": {"the start in PBEsol": 258, "r²SCAN": 411, "LAK": 484, "HSE06": 2724}, "run_times": ["r²SCAN ground state, with core levels and field gradients, in VASP (180 atoms): 568 s on 16 vCPUs (Intel Xeon).", "single points with a core hole in r²SCAN, then LAK, then HSE06, in VASP, 12 runs (180 atoms): 2,606 to 5,522 s each on 16 vCPUs (AMD EPYC, Intel Xeon).", "LAK ground state, with core levels and field gradients, in VASP (180 atoms): 754 s on 16 vCPUs (Intel Xeon).", "HSE06 ground state, with core levels and field gradients, in VASP (180 atoms): 3,268 s on 16 vCPUs (Intel Xeon)."]}